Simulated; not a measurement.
{"film": "amorphous InGaZnO₄", "defect": "one added H", "method": "Plane-wave PAW DFT in VASP 6.6.1, with the potentials In_d, Ga_d_GW, Zn, O and H, at 450 eV, in a periodic amorphous cell of about 72 metal atoms, made self-consistent at the one k-point (¼, ¼, ¼). Each run begins with a rough one in PBEsol, which in a charged cell gives a BRMIX warning, as it starts from neutral atoms. Every run is a single point at a structure that r²SCAN relaxed in our DFT code, in a cell that a learned potential had quenched. A defect's structure is a minimum from a search about one site. It needn't be the lowest there, nor its charge the stable one. The cell has one defect for about 100 O, and a uniform background cancels any charge. Its O are matched to the perfect film's by the least movement, which also names any vacant site, and a distance from the defect is from the nearest of that site and its H. r²SCAN and LAK are meta-GGAs, and HSE06 is a screened hybrid. A quadrupole coupling, as NMR sees it, is C_Q = eQV_zz/h, where V_zz is the largest principal value in size of the electric field gradient at the nucleus, with the atoms at rest and no spin. η is that tensor's asymmetry, from 0 to 1, and near 1 the sign of C_Q means little. Q is 2.85783 for ²H, −25.58 for ¹⁷O, 772 for ¹¹⁵In, 107 for ⁷¹Ga and 122 for ⁶⁷Zn, in mb (Pyykkö, Mol. Phys. 116, 1328, 2018), the last good to 8%. The cores are frozen, so their polarisation is left out. The atoms described are any H, any hydroxyl's O, the nearest metal to any H on metal and, where electrons are trapped, the nearby metal or pair of metals whose spheres gain most s electrons in r²SCAN. Beside an H, those must also match the metals that hold the electrons in our DFT code. If that leaves no O or no metal, the most changed one is added, which is that within 4 Å whose 1s level the defect moves most, up or down. In, Ga and Zn count as bonded to O within 2.65, 2.35 and 2.5 Å, and to H within 2.45, 2.2 and 2.25, and H to O within 1.3.", "film's_making": "The film is modelled by 8 cubic, periodic and stoichiometric cells of 168 atoms, with no surface and no hydrogen of their own. A learned potential cooled each from a melt, at 10 K/ps from 1,900 to 700 K, at no pressure. r²SCAN relaxed the cells to zero pressure, though a cube keeps a shear stress of about 1 GPa, and aged them: it put a vacancy (neutral, and +2) or a proton at each O, or a hydride beside each metal atom, relaxed, undid that and relaxed again, and kept any form that was over 0.04 eV lower with no O–O or metal–metal bond. A wider search can still find lower ones. A sputtered or ALD film isn't made so, and its structure may differ.", "known_errors": "Against PySCF's r²SCAN with all electrons in 11 small molecules, the gradients at In, Ga and Zn were on average 10 to 12% too small with the usual potentials, and 2 to 4% with semicore ones, which free the next s and p shells. With either they were about 4% too small at O, and 3% too large at H. In four cells of amorphous InGaZnO₄, semicore potentials raised In's by 10%, Ga's by 9% and Zn's by 4%. No value here is corrected for that. In five defects' cells with the usual potentials, a cutoff of 600 eV or four k-points moved an element's in r²SCAN by under 1% on average. No larger cell was tried, and no second code has repeated a film.", "lab_check": "Against seven measured couplings of Zn, Ga and O in crystalline oxides and hydroxides, r²SCAN's median miss was 20%, which misses our bar of 15%, LAK's 20% and HSE06's 18%. r²SCAN's were 20 to 26% too small at three Ga, 43% at the one Zn, and up to 17% too large at three O. With semicore potentials, which we tried afterwards, its median miss was 18%. We found none at In or H, or in a film.", "series": "Quadrupole couplings: added H atoms in amorphous InGaZnO₄", "cell": {"name": "cell 5, site 102", "atoms_with_no_defect": "In24 Ga24 Zn24 O96", "side_Å": 12.84, "film's_density_g/cm³": 5.84}, "charge": "−1", "hydrogen_is": "H on metal", "atoms_within_4_Å_of_the_defect_or_described_below,_by_their_numbers_in_this_cell,_xyz_in_Å": "H 168: 0.00 0.00 0.00; Ga 33: 0.55 -1.18 -0.93; Zn 52: -1.35 -0.74 0.96; O 98: -2.22 -0.72 -0.89; O 167: 2.34 -1.04 -0.53; O 142: 0.28 -1.94 1.76; O 72: 0.97 2.65 0.06; Zn 50: 2.48 -0.37 1.37; O 156: 0.12 -0.86 -2.73; O 102: -2.07 0.58 2.19; O 110: 0.13 -3.01 -0.68; Ga 31: -0.66 2.94 -0.78; O 91: 1.48 0.47 2.83; O 136: -0.98 2.17 -2.41; Zn 53: 0.54 1.12 -3.28; O 123: 2.27 1.74 -2.42; In 16: -1.92 -1.77 -2.76; O 108: 3.58 1.13 0.70; O 120: -2.06 3.21 0.32; In 20: 3.62 0.53 -1.28; O 101: -2.54 -2.67 1.27; Ga 36: 0.83 -3.63 1.26; In 10: 0.45 -1.30 3.69", "about_this_form": ["This form came from a search for H on metal, which usually isn't the lowest at this charge: in r²SCAN a hydroxyl beside a metal–metal bond is often lower.", "The film doesn't go back once this defect is undone, so its changes include a lasting rearrangement."], "nuclei": [{"nucleus": "²H of atom 168", "is": "an H on metal", "neighbours_(and_how_many_O_each_metal_has)": "Ga at 1.60 Å (3 O), Zn at 1.82 Å (4 O); nearest O at 2.50 and 2.62 Å", "C_Q_MHz": {"r²SCAN": 0.059, "LAK": 0.062, "HSE06": 0.06}, "η": {"r²SCAN": 0.49, "LAK": 0.49, "HSE06": 0.52}}, {"nucleus": "¹⁷O of atom 101", "is": "the most changed O within 4 Å", "neighbours_(and_how_many_O_each_metal_has)": "Ga at 1.82 Å (4 O), Zn at 1.98 Å (5 O), In at 2.26 Å (6 O), Zn at 2.29 Å (4 O)", "from_the_defect_Å": 3.9, "in_the_perfect_film": "Ga at 1.79 Å (4 O), Zn at 1.91 Å (4 O), In at 2.14 Å (6 O)", "moved_from_there_Å": 0.2, "in_the_perfect_film_in_r²SCAN": {"C_Q_MHz": 5.5, "η": 0.65}, "C_Q_MHz": {"r²SCAN": -3.35, "LAK": -3.16, "HSE06": -3.51}, "η": {"r²SCAN": 0.91, "LAK": 0.89, "HSE06": 0.93}}, {"nucleus": "⁷¹Ga of atom 33", "is": "the nearest metal to an H on metal", "neighbours": "O at 1.84, 1.87 and 1.89 Å; H at 1.60 Å; nearest metal Zn at 2.72 Å", "from_the_defect_Å": 1.6, "in_the_perfect_film": "O at 1.82, 1.83, 1.87 and 1.92 Å; nearest metal Zn at 3.07 Å", "moved_from_there_Å": 0.22, "in_the_perfect_film_in_r²SCAN": {"C_Q_MHz": -19.2, "η": 0.65}, "C_Q_MHz": {"r²SCAN": 13.3, "LAK": 13.3, "HSE06": 13.6}, "η": {"r²SCAN": 0.68, "LAK": 0.69, "HSE06": 0.67}}], "other_atoms_within_4_Å": {"columns": "the atom (and its neighbours), its distance from the defect in Å, C_Q in MHz in the perfect film in r²SCAN, the same here in r²SCAN, LAK and HSE06, and η here in r²SCAN", "rows": ["Zn 52 (4 O and 1 H, was 4 O) 1.82 22.3 -12.4 -12.7 -13.0 0.97", "O 98 (InZn3, was GaZn2) 2.50 5.23 -2.84 -2.66 -2.92 0.94", "O 167 (InGaZn2) 2.61 -2.99 -1.49 -1.39 -1.63 0.76", "O 142 (InGaZn) 2.63 4.14 4.33 4.08 4.53 0.55", "O 72 (GaZn2, was GaZn3) 2.83 4.48 4.92 4.73 5.01 0.74", "Zn 50 (4 O, was 5 O) 2.86 -13.2 -15.9 -16.2 -16.5 0.86", "O 156 (InGa2Zn) 2.86 1.45 -2.45 -2.34 -2.52 0.56", "O 102 (In2GaZn) 3.07 1.72 -3.12 -2.89 -3.26 0.78", "O 110 (InGa3) 3.09 2.58 -2.63 -2.54 -2.72 0.94", "Ga 31 (4 O) 3.11 24.9 26.9 27.0 28.2 0.29", "O 91 (InGaZn2) 3.23 -2.50 -2.98 -2.78 -3.07 0.41", "O 136 (InGaZn) 3.39 5.83 5.82 5.47 6.02 0.30", "Zn 53 (5 O) 3.51 -7.4 -9.3 -9.5 -9.5 0.79", "O 123 (In2Zn2) 3.75 -2.85 -3.19 -3.07 -3.29 0.81", "In 16 (6 O, was 5 O) 3.80 195 177 175 184 0.57", "O 108 (InGaZn) 3.82 -4.53 -4.75 -4.45 -4.99 0.90", "O 120 (InGaZn) 3.83 4.93 4.99 4.54 5.25 0.32", "In 20 (5 O) 3.88 -215 249 246 263 0.75", "Ga 36 (5 O) 3.94 -18.1 15.5 15.9 16.2 0.37", "In 10 (6 O) 3.94 -206 -208 -207 -220 0.87"]}, "run_times": ["r²SCAN ground state, with core levels and field gradients, in VASP, 2 runs (168 to 169 atoms): 502 to 692 s each on 16 vCPUs (AMD EPYC).", "LAK ground state, with core levels and field gradients, in VASP (169 atoms): 1,155 s on 16 vCPUs (AMD EPYC).", "HSE06 ground state, with core levels and field gradients, in VASP (169 atoms): 3,469 s on 16 vCPUs (AMD EPYC)."]}